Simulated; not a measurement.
{"formula": "BaSr3Cl8", "space_group": "Pm-3m", "property": "effective masses", "method": {"name": "r²SCAN+rVV10 without spin–orbit coupling or phonons, as the bare bands' conductivity masses, averaged over each edge's carriers at 300 K", "program": "The DFT code and BoltzTraP2 26.3.1", "known_error": "In our tests against HSE06 with spin–orbit coupling, r²SCAN's mean masses were 8% off for the electrons of 12 semiconductors and 13% off for the holes of nine, which were mostly too light."}, "notes": ["The distance to the next band is the least at one k-point, among the states within 0.1 eV of the edge.", "Spin–orbit coupling splits a degenerate valence top, and in our tests on nine cubic crystals made the holes' density-of-states mass 1.8 times lighter.", "The remaining notes are on the crystal's structure and ground state.", "The gap of a halide in r²SCAN+rVV10 is typically 25 to 35% too narrow, by our tests."], "values": {"electron_mass_mₑ": 0.74, "electron_density_of_states_mass_mₑ": 1.2, "effective_density_of_conduction_states_at_300_K_per_cm3": 3.3e+19, "conduction_bottom_at": "Γ", "distance_to_the_next_conduction_band_eV": 0.0, "hole_mass_mₑ": 1.2, "hole_density_of_states_mass_mₑ": 4.2, "effective_density_of_valence_states_at_300_K_per_cm3": 2.2e+20, "valence_top_at": "Γ", "distance_to_the_next_valence_band_eV": 0.0}, "structure": {"cell": {"a": 7.039}, "sites": [["Ba", "1a", 0, 0, 0], ["Sr", "3c", 0, 0.5, 0.5], ["Cl", "8g", 0.2552, 0.2552, 0.2552]], "relaxed_in": "r²SCAN+rVV10", "starting_structure": "a calculated one from the Alexandria database"}, "ground_state": {"method": "r²SCAN+rVV10", "program": "dft", "energy_above_hull_meV_per_atom": 19, "magnetic_order": "none"}, "notes_on_the_results": {"notes": ["Two bands meet at the conduction bottom, to within 5 meV.", "Three bands meet at the valence top, to within 5 meV."]}, "run_times": {"this_property": ["r²SCAN+rVV10 single point with band energies, 2 runs (12 atoms, 32 k-points): 9 s (bands at 1 k-point) and 15 s (bands at 19 k-points) on 4 vCPUs (Intel Xeon).", "r²SCAN+rVV10 single point with band energies, 5 runs (12 atoms, 32 k-points): from 12 s (bands at 166 k-points) to 27 s (bands at 320 k-points) on 16 vCPUs (Intel Xeon), summing to 94 s.", "BoltzTraP2, band interpolation and Boltzmann transport (12 atoms, 15 bands, 473 irreducible k-points): 14 s on 4 vCPUs (AMD EPYC).", "Together these used 28 vCPU-minutes."]}}